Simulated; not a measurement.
{"material": "amorphous SiO₂/largely crystalline HfO₂ with an oxide layer of Tl", "family": "dipole layers between amorphous silica and largely crystalline hafnia", "design": {"dopant": "Tl", "codopant": null, "share": 50}, "added_cations_1e14_per_cm2": {"Tl": 7.26}, "method": "Learned potentials made this structure. NEP89 quenched the two films, and PET-MAD relaxed them, and then, with every mass set to 25 u, melted the middle of the stack at 5000 K, held it at 3200 K for 4.5 ps, cooled it to 1400 K in 9 ps and then to 100 K, and relaxed it. r²SCAN at 500 eV (PAW, Γ point, dipole correction) then relaxed it for up to 12 steps, towards 0.12 eV/Å. Atoms tagged 0 stayed where the potentials put them, and those tagged 2 moved as one body. The undoped stacks' and crystalline oxides' values were calculated beforehand in the DFT code, with the same PAW files. A threshold shift is the vacuum step of a blank, which is the same stack with a layer of HfO₂, less this stack's.", "check_against_measurements": "This method missed its check: for six elements, differences between mean shifts were 0.32 V off, where 0.25 was allowed and predicting no change gives 0.44. That supports a large change's direction, and not its size. The other quantities are unchecked. No measured shift was compared for Tl.", "limits": "There is no silicon channel, gate metal or fixed charge, and the layer was put at the interface by hand. The potentials have no explicit long-range electrostatics. PET-MAD's energies favour large dipoles more than r²SCAN's do, so it probably exaggerates differences between layers. The slab's free faces can set its gap. The melt's height is fixed by an assumed volume for each oxide, which the added thickness mostly repeats.", "note": "This is one small glass. Its step scatters from glass to glass by 0.6 to 1.2 V, depending on the layer, so only the mean of many is a prediction. A state's shares are as the DFT code divides it among the atoms, and another division would give other shares.", "zero_of_the_shifts": "The blank only adds HfO₂ to HfO₂, which should shift nothing, yet its vacuum step lies 0.26 ± 0.05 V from that of the stack with no layer, for an unknown cause. So the zero of these shifts is unsure by about that much, and those from the blank were mostly more negative than the measured ones.", "threshold_shift_of_all_cells_V": {"mean": -1.111, "standard_error": 0.082, "cells": 122, "mean_from_the_stack_with_no_layer": -0.859}, "r2SCAN": {"vacuum_step_hafnia_less_silica_eV": -0.069, "slab_gap_eV": 3.448, "highest_filled_state_shares": {"O": 0.6, "Si": 0.01, "Hf": 0.02, "Tl": 0.37}, "lowest_empty_state_shares": {"O": 0.29, "Si": 0.01, "Hf": 0.05, "Tl": 0.65}, "threshold_shift_V": -0.938, "largest_force_left_eV_per_angstrom": 0.557, "dopants": {"Tl": {"effective_coordination_number": 3.46, "oxygen_bond_angstrom": 2.609, "share_of_its_oxygens_on_Si": 0.43, "share_of_its_oxygens_on_Hf": 0.67}}, "Si_O_Si_bridges": 45, "oxygens_on_one_Si": 6, "O_O_bonds": 0}, "structure_from_the_learned_potentials": {"cell_angstrom": [10.5, 10.5, 29.0], "elements": "O Si O Si O O O O O O Si O Si O O O O Si O Si O O O Si O O Si O O O O Si Si Si O O Si O Si O O O O O O O Si Si Si O Si O Si Si O Si O O O O Si O Si Si O O O O O O Si O O Hf O O Hf Hf Hf Hf O Hf O O Hf O Hf Hf Hf Hf O Hf O O O Hf O O Hf Hf O O O O O O O O O O O Hf Hf O O O O O Hf O Hf Hf O Hf Hf O O O Hf O O O O O O O Hf O O O O O O O O O Tl O Tl Tl Tl O Tl Tl Tl Tl", "tags": "011100111010010010100100011001100000111000110001110100000111101111111011211212222112122221111221122112222122121211212221211211122221121111121211111111111111", "positions_angstrom": [[3.092, 1.121, 7.48], [10.335, 10.094, 9.931], [5.306, 6.209, 9.658], [6.146, 7.449, 10.345], [2.183, 6.984, 5.689], [3.866, 6.94, 7.73], [1.798, 2.491, 9.208], [9.934, 8.605, 9.31], [3.423, 2.969, 11.147], [9.058, 6.115, 8.398], [5.008, 9.685, 11.998], [5.565, 9.463, 7.322], [1.804, 0.98, 8.446], [0.038, 6.149, 10.398], [3.583, 2.873, 5.666], [0.832, 9.074, 6.328], [9.432, 0.926, 9.582], [8.568, 6.41, 6.888], [1.43, 10.349, 9.551], [7.041, 9.083, 7.884], [3.903, 4.361, 7.963], [10.245, 9.942, 11.528], [1.005, 6.893, 8.001], [4.42, 4.039, 6.449], [9.868, 6.897, 5.999], [7.342, 6.874, 11.282], [6.821, 1.438, 11.665], [9.535, 0.22, 5.32], [8.294, 2.97, 7.949], [1.019, 3.975, 11.315], [4.543, 9.359, 13.487], [8.001, 0.454, 5.852], [0.483, 0.132, 6.054], [3.167, 1.306, 5.875], [6.786, 10.088, 5.114], [8.024, 4.979, 6.265], [9.978, 9.268, 12.97], [5.5, 2.144, 12.331], [3.916, 1.769, 12.085], [7.524, 7.674, 7.13], [7.779, 2.079, 5.674], [0.487, 0.898, 7.501], [6.858, 8.597, 9.409], [9.167, 5.172, 12.284], [7.997, 10.326, 7.382], [5.934, 3.531, 6.656], [3.774, 6.914, 6.085], [8.574, 2.338, 9.435], [2.25, 3.651, 10.285], [3.962, 0.3, 11.354], [7.532, 3.424, 6.598], [0.885, 9.465, 13.801], [3.947, 5.738, 8.836], [5.308, 9.598, 5.725], [4.627, 8.132, 5.374], [0.841, 7.464, 6.477], [4.285, 0.281, 5.308], [7.145, 1.979, 10.165], [6.502, 10.344, 11.768], [10.381, 1.746, 13.826], [8.816, 1.254, 13.922], [4.343, 5.45, 5.621], [10.263, 6.998, 9.07], [8.322, 6.569, 12.569], [9.275, 3.595, 10.183], [9.472, 7.748, 12.763], [2.792, 5.19, 9.885], [4.998, 8.266, 11.173], [8.85, 10.103, 13.797], [1.712, 0.873, 5.243], [10.092, 4.696, 11.034], [3.031, 1.677, 13.437], [3.808, 3.086, 21.879], [6.749, 8.542, 18.301], [8.071, 1.777, 15.216], [9.008, 8.333, 23.833], [1.494, 0.832, 14.381], [10.305, 3.082, 23.462], [2.394, 8.334, 22.361], [5.057, 3.082, 23.463], [6.529, 10.082, 22.071], [6.634, 1.344, 18.714], [5.056, 8.083, 19.288], [9.058, 6.581, 21.876], [9.236, 6.549, 19.65], [9.008, 1.335, 23.833], [10.305, 6.581, 23.461], [10.306, 10.081, 23.462], [7.642, 1.332, 22.358], [1.571, 1.463, 18.31], [10.301, 8.336, 19.426], [4.075, 3.074, 19.775], [2.653, 10.266, 18.226], [9.057, 10.081, 21.876], [3.759, 8.335, 23.837], [6.662, 4.695, 18.351], [2.735, 8.348, 20.276], [3.759, 4.839, 23.837], [2.393, 4.835, 22.362], [3.756, 6.619, 19.753], [5.104, 5.007, 19.603], [0.95, 4.832, 23.884], [3.759, 1.335, 23.836], [9.009, 4.834, 23.834], [1.28, 6.584, 22.073], [2.726, 6.208, 18.087], [9.059, 3.082, 21.875], [6.202, 8.331, 23.881], [10.377, 6.071, 18.005], [6.53, 3.082, 22.073], [8.1, 1.818, 12.559], [5.056, 10.081, 23.463], [3.945, 10.031, 19.674], [7.639, 6.604, 18.316], [6.201, 1.332, 23.884], [10.447, 1.084, 19.485], [1.28, 3.082, 22.074], [1.28, 10.084, 22.073], [7.643, 4.832, 22.358], [7.957, 1.397, 20.266], [2.392, 1.333, 22.362], [1.29, 4.822, 18.683], [10.435, 4.804, 20.179], [7.642, 8.333, 22.358], [9.284, 9.953, 19.819], [1.454, 1.192, 16.251], [6.088, 5.099, 16.529], [3.808, 10.083, 21.878], [5.056, 6.581, 23.462], [6.529, 6.582, 22.071], [3.809, 6.585, 21.877], [7.926, 4.743, 20.155], [0.193, 3.172, 18.147], [0.951, 8.332, 23.886], [6.616, 8.41, 16.33], [2.659, 1.432, 20.176], [9.308, 3.076, 19.743], [5.433, 2.912, 18.183], [5.189, 1.319, 20.129], [0.951, 1.331, 23.886], [2.637, 4.795, 20.287], [6.201, 4.831, 23.884], [8.029, 10.19, 18.254], [7.84, 8.375, 20.221], [2.726, 3.179, 18.227], [5.474, 10.256, 18.197], [1.333, 8.188, 17.279], [7.491, 6.403, 13.914], [2.805, 7.566, 12.983], [8.835, 7.42, 15.79], [3.846, 4.072, 16.117], [7.964, 3.034, 18.192], [5.749, 0.15, 15.448], [6.629, 3.974, 14.249], [5.264, 6.994, 15.136], [9.438, 3.722, 16.02]]}, "structure_after_r2SCAN": {"cell_angstrom": [10.5, 10.5, 29.0], "elements": "O Si O Si O O O O O O Si O Si O O O O Si O Si O O O Si O O Si O O O O Si Si Si O O Si O Si O O O O O O O Si Si Si O Si O Si Si O Si O O O O Si O Si Si O O O O O O Si O O Hf O O Hf Hf Hf Hf O Hf O O Hf O Hf Hf Hf Hf O Hf O O O Hf O O Hf Hf O O O O O O O O O O O Hf Hf O O O O O Hf O Hf Hf O Hf Hf O O O Hf O O O O O O O Hf O O O O O O O O O Tl O Tl Tl Tl O Tl Tl Tl Tl", "tags": "011100111010010010100100011001100000111000110001110100000111101111111011211212222112122221111221122112222122121211212221211211122221121111121211111111111111", "positions_angstrom": [[3.092, 1.121, 7.48], [10.398, 10.047, 9.937], [5.28, 6.256, 9.665], [6.132, 7.486, 10.36], [2.183, 6.984, 5.689], [3.866, 6.94, 7.73], [1.839, 2.463, 9.245], [9.951, 8.564, 9.336], [3.641, 3.083, 11.041], [9.058, 6.115, 8.398], [4.883, 9.729, 12.032], [5.565, 9.463, 7.322], [1.804, 0.98, 8.446], [0.131, 6.052, 10.331], [3.583, 2.873, 5.666], [0.832, 9.074, 6.328], [9.502, 0.858, 9.528], [8.568, 6.41, 6.888], [1.48, 10.296, 9.501], [7.041, 9.083, 7.884], [3.903, 4.361, 7.963], [10.357, 9.942, 11.53], [1.005, 6.893, 8.001], [4.42, 4.039, 6.449], [9.868, 6.897, 5.999], [7.403, 6.846, 11.141], [7.003, 1.302, 11.853], [9.535, 0.22, 5.32], [8.294, 2.97, 7.949], [1.116, 3.924, 11.345], [3.965, 9.546, 13.378], [8.001, 0.454, 5.852], [0.483, 0.132, 6.054], [3.167, 1.306, 5.875], [6.786, 10.088, 5.114], [8.024, 4.979, 6.265], [10.213, 9.061, 12.888], [5.717, 2.202, 12.368], [4.142, 1.888, 11.988], [7.524, 7.674, 7.13], [7.779, 2.079, 5.674], [0.487, 0.898, 7.501], [6.809, 8.656, 9.416], [9.187, 5.093, 12.162], [7.997, 10.326, 7.382], [5.934, 3.531, 6.656], [3.774, 6.914, 6.085], [8.636, 2.266, 9.43], [2.337, 3.647, 10.286], [4.153, 0.452, 11.178], [7.532, 3.424, 6.598], [1.171, 9.095, 13.616], [3.947, 5.738, 8.836], [5.308, 9.598, 5.725], [4.627, 8.132, 5.374], [0.841, 7.464, 6.477], [4.285, 0.281, 5.308], [7.323, 1.839, 10.33], [6.464, 10.263, 12.072], [10.764, 1.222, 13.998], [9.152, 0.87, 14.08], [4.343, 5.45, 5.621], [10.278, 6.967, 9.076], [8.412, 6.555, 12.399], [9.418, 3.5, 10.117], [9.664, 7.605, 12.464], [2.779, 5.204, 9.857], [5.03, 8.266, 11.293], [9.096, 9.74, 13.856], [1.712, 0.873, 5.243], [10.191, 4.616, 10.982], [3.2, 1.768, 13.286], [5.045, 2.822, 21.73], [7.936, 8.268, 18.216], [8.443, 1.351, 15.418], [10.246, 8.069, 23.685], [2.089, 0.394, 14.208], [11.543, 2.818, 23.313], [3.631, 8.07, 22.212], [6.295, 2.818, 23.314], [7.766, 9.818, 21.922], [7.873, 1.074, 18.525], [6.268, 7.84, 19.22], [10.295, 6.317, 21.727], [10.464, 6.285, 19.512], [10.245, 1.071, 23.684], [11.542, 6.317, 23.312], [11.544, 9.817, 23.314], [8.88, 1.068, 22.209], [2.73, 1.164, 18.109], [11.532, 8.072, 19.27], [5.262, 2.803, 19.613], [3.877, 10.023, 18.016], [10.295, 9.817, 21.727], [4.997, 8.071, 23.688], [7.873, 4.442, 18.236], [3.938, 8.116, 20.125], [4.996, 4.575, 23.689], [3.63, 4.571, 22.213], [4.942, 6.379, 19.62], [6.293, 4.762, 19.418], [2.187, 4.568, 23.735], [4.996, 1.071, 23.687], [10.246, 4.57, 23.686], [2.518, 6.32, 21.924], [3.859, 6.034, 17.986], [10.296, 2.818, 21.726], [7.439, 8.067, 23.733], [11.554, 5.786, 17.841], [7.768, 2.818, 21.924], [8.344, 1.484, 12.743], [6.294, 9.817, 23.314], [5.131, 9.791, 19.517], [8.848, 6.342, 18.222], [7.438, 1.068, 23.736], [11.661, 0.809, 19.333], [2.517, 2.818, 21.926], [2.517, 9.82, 21.925], [8.881, 4.568, 22.209], [9.176, 1.124, 20.102], [3.63, 1.07, 22.213], [2.5, 4.559, 18.508], [11.671, 4.544, 20.026], [8.88, 8.069, 22.21], [10.498, 9.682, 19.672], [2.342, 0.777, 16.077], [7.407, 4.891, 16.391], [5.045, 9.819, 21.729], [6.294, 6.317, 23.313], [7.766, 6.318, 21.922], [5.046, 6.321, 21.729], [9.154, 4.472, 20.01], [1.39, 2.906, 17.984], [2.188, 8.068, 23.737], [7.548, 7.96, 16.32], [3.868, 1.17, 20.001], [10.532, 2.812, 19.606], [6.638, 2.653, 18.011], [6.412, 1.071, 19.945], [2.188, 1.068, 23.737], [3.851, 4.508, 20.116], [7.438, 4.567, 23.735], [9.233, 9.898, 18.107], [9.085, 8.105, 20.089], [3.924, 2.876, 18.009], [6.674, 9.999, 18.032], [2.367, 7.88, 17.072], [7.622, 6.46, 13.758], [2.981, 7.159, 13.364], [9.478, 6.692, 15.569], [5.288, 2.815, 15.921], [9.177, 2.778, 18.066], [6.377, -0.549, 15.455], [7.574, 3.924, 14.085], [5.798, 6.53, 15.531], [10.476, 3.236, 15.895]]}, "run_times": ["melt and quench of 2 cells with the learned potential PET-MAD, 64 runs (156 atoms): 1,839 to 5,260 s each on 4 vCPUs (AMD EPYC, Intel Xeon).", "r²SCAN relaxation, 122 runs (156 atoms): 89 to 1,435 s each on 16 vCPUs (AMD EPYC, Intel Xeon).", "HSE06 single point, 4 runs (156 atoms): 441 to 870 s each on 16 vCPUs (AMD EPYC, Intel Xeon)."]}